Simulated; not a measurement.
{"material": "Ni₃Sn₄ on SiGe(110)", "family": "metallic compounds on silicon and germanium", "design": {"semiconductor": "SiGe", "face": "(110)", "contact": "Ni3Sn4"}, "name": "Ni₃Sn₄ on SiGe(110)", "semiconductor": "SiGe", "semiconductor_face": "(110)", "contact": "Ni3Sn4", "contact_structure": "relaxed from COD 2106093", "contact_space_group": "C2/m", "spin": "none, so any magnetic order is left out", "terminating_element": null, "segregated_element": null, "method": "Periodic cells of alternating semiconductor and contact, each with two interfaces and its own orientation of the contact, which takes the strain. The learned potential PET-MAD chose each cell's endings and arrangement. Our DFT code then relaxed all but the semiconductor's middle in r²SCAN (PAW, 480 eV). A barrier joins r²SCAN's Fermi level to the bulk's HSE06 band edges through the electrostatic potential in that middle, with spin–orbit coupling in the valence edge. It and the interface energy are means of the cell's two interfaces. The interface energy is against the bulk semiconductor and the strained contact, whose strain energy is the learned potential's, at the chemical potentials given, which are in the middle of any range that is left free, and against the pure element for any added atoms. That with no reservoir has each cell at the potentials that favour it least, of those that the two crystals allow. A relaxation has settled once its forces are under 0.12 eV/Å and the next step promises under 0.03 eV, or once they are under 0.35 eV/Å and two steps have gained under 0.03 eV.", "check_against_measurements": {"summary": "This method failed its comparison with measurements on such contacts. Against published barriers of 12 compound contacts on Si and Ge, half of them sputtered nitrides and most with one reading, it was 0.30 eV off (root mean square). The difference between two contacts was 0.36 eV off, which is worse than the 0.26 eV of predicting none, and had the right sign in only 7 of 18 pairs that differ by 0.2 eV or more. Three of the nitrides, including the worst miss, had an amorphous layer at the interface, which the calculation lacks, but it fails without them too. SiGe and interface energies are unchecked. So these values are this method's, and aren't known to be a real contact's.", "properties": {}}, "notes": ["every interface is clean and at 0 K; the search lets the outer 3 to 4 Å of each crystal mix, which for a reactive metal can take up most or all of the contact, as that may be only 11 Å thick", "the search is short and can miss the lowest arrangement, and the barriers have no image lowering or band bending", "the k-mesh is shifted to leave out the zone's centre, so states at a band's very edge aren't sampled; a negative barrier means that the Fermi level lies in the band, and its size is rough", "VASP supplied the band edges' small steps from the k-mesh to the true extrema, and the spin–orbit shift", "SiGe is an ordered crystal, which stands for the alloy with equal parts"], "caution": "Some of these results are doubtful; see the notes after them.", "electron_barrier_eV": 0.7, "hole_barrier_eV": 0.34, "hse06_band_gap_eV": 1.03, "interface_energy_J_per_m2": 0.6, "interface_energy_with_no_reservoir_J_per_m2": 0.84, "values_are": "means over the cells", "cells_without_a_result": 0, "barrier_standard_error_eV": 0.08, "barrier_standard_error_is": "from the 0.14 eV by which such a contact's cells usually scatter", "chemical_potentials_against_the_elements_eV": {"Si": 0.01, "Ge": 0.01, "Ni": -0.29, "Sn": -0.21}, "cells": [{"contact_face": "(100)", "contact_strains_percent": [6.5, -3.3], "area_angstrom2": 43.5, "formula": "Ge26Ni18Si26Sn22", "electron_barrier_eV": 0.71, "hole_barrier_eV": 0.32, "interface_energy_J_per_m2": 0.52, "rough_electron_barriers_at_the_semiconductors_upper_and_lower_faces_from_the_field_in_its_middle_eV": [0.51, 0.91], "k_mesh": [4, 4, 1], "largest_force_eV_per_angstrom": 0.037, "relaxation_settled": true, "thickest_mixed_layer_angstrom": 0.0, "contact_atoms": 40, "contact_atoms_over_3.6_angstrom_from_the_semiconductors": 26, "structure_from_the_learned_potential": {"lattice_angstrom": [[3.921, 5.545, 0.0], [-3.921, 5.545, 0.0], [-1.969, -2.38, 41.866]], "species": ["Sn", "Sn", "Sn", "Sn", "Ni", "Ni", "Sn", "Sn", "Si", "Si", "Ge", "Ge", "Ge", "Ge", "Si", "Si", "Si", "Si", "Ge", "Ge", "Si", "Si", "Ge", "Ge", "Si", "Si", "Ge", "Ge", "Si", "Si", "Ge", "Ge", "Si", "Si", "Ge", "Ge", "Si", "Si", "Ge", "Ge", "Si", "Si", "Ge", "Ge", "Si", "Si", "Ge", "Ge", "Ge", "Ge", "Si", "Si", "Si", "Si", "Ge", "Ge", "Ge", "Ge", "Si", "Si", "Ni", "Ni", "Ni", "Ni", "Sn", "Sn", "Sn", "Sn", "Ni", "Ni", "Sn", "Sn", "Sn", "Sn", "Ni", "Ni", "Ni", "Ni", "Sn", "Sn", "Sn", "Sn", "Ni", "Ni", "Sn", "Sn", "Sn", "Sn", "Ni", "Ni", "Ni", "Ni"], "cartesian_positions_angstrom": [[-1.954, 5.8, -16.166], [1.967, 5.799, -16.166], [0.007, 8.867, -15.064], [0.007, 3.323, -15.064], [-1.953, 7.394, -14.144], [1.968, 7.393, -14.144], [0.008, 5.93, -13.511], [0.008, 0.386, -13.511], [1.969, 8.254, -12.022], [-1.952, 8.254, -12.022], [0.01, 9.636, -11.606], [0.01, 4.092, -11.607], [1.968, 6.956, -9.909], [-1.953, 6.956, -9.909], [0.006, 11.106, -9.755], [0.006, 5.561, -9.755], [1.965, 8.312, -7.899], [-1.956, 8.312, -7.899], [0.006, 4.163, -7.816], [0.006, 9.707, -7.816], [-3.919, 5.551, -5.869], [0.002, 5.551, -5.869], [-1.957, 6.941, -5.905], [1.964, 6.941, -5.906], [-1.96, 8.317, -3.921], [-1.96, 2.772, -3.921], [0.0, 9.703, -3.921], [0.0, 4.158, -3.921], [0.0, 0.0, -1.96], [0.0, 5.545, -1.96], [-1.96, 6.931, -1.96], [1.96, 6.931, -1.96], [-1.96, 8.317, 0.0], [-1.96, 2.772, 0.0], [0.0, 9.703, 0.0], [0.0, 4.158, 0.0], [-3.921, 5.545, 1.96], [0.0, 5.545, 1.96], [-1.96, 6.931, 1.96], [1.96, 6.931, 1.96], [1.96, 2.772, 3.921], [-1.96, 2.772, 3.921], [0.0, 9.703, 3.921], [0.0, 4.158, 3.921], [-3.925, 5.556, 5.863], [-0.004, 5.556, 5.863], [-1.963, 6.941, 5.91], [1.958, 6.941, 5.91], [-0.005, 9.69, 7.793], [-0.004, 4.146, 7.793], [1.954, 8.314, 7.905], [-1.966, 8.314, 7.905], [-0.007, 5.584, 9.684], [-0.007, 11.129, 9.684], [1.954, 6.946, 9.907], [-1.966, 6.946, 9.908], [-0.004, 9.828, 11.648], [-0.003, 4.284, 11.648], [1.955, 7.747, 12.241], [-1.966, 7.74, 12.244], [-1.966, 4.405, 12.981], [1.955, 4.399, 12.982], [-0.005, 2.728, 13.339], [-0.004, 8.273, 13.339], [-0.008, 0.303, 13.926], [-0.004, 5.847, 13.926], [-1.967, 3.225, 15.253], [1.954, 3.224, 15.254], [-0.005, 7.274, 16.016], [-0.006, 1.73, 16.016], [-1.964, 5.794, 16.878], [1.956, 5.793, 16.879], [-0.003, 8.838, 18.01], [-0.003, 3.294, 18.01], [-0.004, 0.594, 18.615], [-0.004, 6.139, 18.615], [-1.963, 4.488, 19.262], [1.958, 4.488, 19.262], [-1.965, 7.331, 19.868], [1.956, 7.33, 19.868], [-0.003, 10.403, 21.001], [-0.003, 4.858, 21.001], [-1.962, 3.359, 21.85], [1.958, 3.359, 21.85], [-0.001, 1.853, 22.69], [-0.001, 7.398, 22.69], [1.96, 4.937, 23.826], [-1.961, 4.937, 23.826], [1.959, 7.777, 24.412], [-1.961, 7.777, 24.412], [-0.001, 0.568, 25.09], [-0.001, 6.113, 25.09]]}, "structure_relaxed_in_r2scan": {"lattice_angstrom": [[3.921, 5.545, 0.0], [-3.921, 5.545, 0.0], [-1.966, -2.378, 41.909]], "species": ["Sn", "Sn", "Sn", "Sn", "Ni", "Ni", "Sn", "Sn", "Si", "Si", "Ge", "Ge", "Ge", "Ge", "Si", "Si", "Si", "Si", "Ge", "Ge", "Si", "Si", "Ge", "Ge", "Si", "Si", "Ge", "Ge", "Si", "Si", "Ge", "Ge", "Si", "Si", "Ge", "Ge", "Si", "Si", "Ge", "Ge", "Si", "Si", "Ge", "Ge", "Si", "Si", "Ge", "Ge", "Ge", "Ge", "Si", "Si", "Si", "Si", "Ge", "Ge", "Ge", "Ge", "Si", "Si", "Ni", "Ni", "Ni", "Ni", "Sn", "Sn", "Sn", "Sn", "Ni", "Ni", "Sn", "Sn", "Sn", "Sn", "Ni", "Ni", "Ni", "Ni", "Sn", "Sn", "Sn", "Sn", "Ni", "Ni", "Sn", "Sn", "Sn", "Sn", "Ni", "Ni", "Ni", "Ni"], "cartesian_positions_angstrom": [[-1.957, 5.805, -16.166], [1.964, 5.805, -16.166], [0.004, 8.862, -15.07], [0.004, 3.318, -15.07], [-1.957, 7.39, -14.116], [1.964, 7.39, -14.116], [0.004, 5.913, -13.515], [0.004, 0.369, -13.515], [1.964, 8.257, -11.993], [-1.957, 8.257, -11.993], [0.004, 9.626, -11.579], [0.004, 4.082, -11.579], [1.963, 6.954, -9.89], [-1.958, 6.954, -9.89], [0.003, 11.111, -9.724], [0.003, 5.566, -9.724], [1.962, 8.319, -7.89], [-1.958, 8.319, -7.89], [0.002, 4.163, -7.801], [0.002, 9.708, -7.801], [-3.919, 5.552, -5.862], [0.002, 5.552, -5.862], [-1.959, 6.944, -5.903], [1.962, 6.944, -5.903], [-1.96, 8.317, -3.921], [-1.96, 2.772, -3.921], [0.0, 9.703, -3.921], [0.0, 4.158, -3.921], [0.0, 0.0, -1.96], [0.0, 5.545, -1.96], [-1.96, 6.931, -1.96], [1.96, 6.931, -1.96], [-1.96, 8.317, 0.0], [-1.96, 2.772, 0.0], [0.0, 9.703, 0.0], [0.0, 4.158, 0.0], [-3.921, 5.545, 1.96], [0.0, 5.545, 1.96], [-1.96, 6.931, 1.96], [1.96, 6.931, 1.96], [1.96, 2.772, 3.921], [-1.96, 2.772, 3.921], [0.0, 9.703, 3.921], [0.0, 4.158, 3.921], [-3.922, 5.546, 5.854], [-0.001, 5.546, 5.854], [-1.962, 6.933, 5.9], [1.959, 6.933, 5.9], [-0.002, 9.678, 7.766], [-0.002, 4.133, 7.766], [1.958, 8.309, 7.882], [-1.963, 8.308, 7.882], [-0.002, 5.569, 9.645], [-0.003, 11.114, 9.645], [1.958, 6.94, 9.887], [-1.963, 6.939, 9.888], [-0.003, 9.86, 11.647], [-0.001, 4.315, 11.647], [1.958, 7.759, 12.219], [-1.963, 7.75, 12.224], [-1.963, 4.396, 12.968], [1.958, 4.388, 12.969], [-0.003, 2.72, 13.315], [-0.002, 8.265, 13.315], [-0.005, 0.29, 13.945], [-0.0, 5.834, 13.945], [-1.963, 3.253, 15.256], [1.958, 3.25, 15.258], [-0.001, 7.279, 16.02], [-0.003, 1.734, 16.02], [-1.962, 5.77, 16.872], [1.958, 5.769, 16.873], [-0.002, 8.862, 18.006], [-0.002, 3.317, 18.006], [-0.002, 0.586, 18.598], [-0.002, 6.131, 18.598], [-1.962, 4.495, 19.328], [1.959, 4.495, 19.328], [-1.962, 7.336, 19.881], [1.958, 7.336, 19.881], [-0.001, 10.453, 21.042], [-0.001, 4.909, 21.042], [-1.962, 3.374, 21.877], [1.959, 3.374, 21.877], [-0.001, 1.827, 22.702], [-0.001, 7.372, 22.702], [1.959, 4.944, 23.88], [-1.962, 4.944, 23.88], [1.959, 7.791, 24.41], [-1.962, 7.791, 24.41], [-0.002, 0.618, 25.124], [-0.002, 6.162, 25.125]]}}, {"contact_face": "(100)", "contact_strains_percent": [6.5, -3.3], "area_angstrom2": 65.2, "formula": "Ge39Ni27Si39Sn24", "electron_barrier_eV": 0.6, "hole_barrier_eV": 0.44, "interface_energy_J_per_m2": 0.6, "k_mesh": [4, 4, 1], "largest_force_eV_per_angstrom": 0.058, "relaxation_settled": true, "thickest_mixed_layer_angstrom": 1.2, "contact_atoms": 51, "contact_atoms_over_3.6_angstrom_from_the_semiconductors": 24, "structure_from_the_learned_potential": {"lattice_angstrom": [[3.921, 5.545, 0.0], [-7.841, 5.545, 0.0], [-1.618, -1.151, 38.143]], "species": ["Ni", "Ni", "Ni", "Sn", "Sn", "Sn", "Sn", "Sn", "Sn", "Ni", "Ni", "Ni", "Ni", "Ni", "Si", "Si", "Ge", "Ni", "Si", "Ni", "Ge", "Ge", "Ni", "Si", "Si", "Ge", "Ge", "Ge", "Si", "Si", "Ge", "Si", "Si", "Ge", "Ge", "Si", "Si", "Si", "Ge", "Ge", "Ge", "Si", "Si", "Si", "Ge", "Ge", "Ge", "Si", "Si", "Si", "Ge", "Ge", "Ge", "Si", "Si", "Si", "Ge", "Ge", "Ge", "Si", "Si", "Si", "Ge", "Ge", "Ge", "Si", "Si", "Si", "Ge", "Ge", "Ge", "Si", "Si", "Si", "Ge", "Ge", "Ge", "Si", "Ge", "Ge", "Si", "Ge", "Si", "Ge", "Si", "Si", "Ge", "Ge", "Si", "Ni", "Ge", "Si", "Ge", "Si", "Ge", "Si", "Ni", "Ni", "Ni", "Ni", "Ni", "Ni", "Sn", "Sn", "Sn", "Sn", "Sn", "Sn", "Ni", "Ni", "Ni", "Sn", "Sn", "Sn", "Sn", "Sn", "Sn", "Ni", "Ni", "Ni", "Ni", "Ni", "Ni", "Sn", "Sn", "Sn", "Sn", "Sn", "Sn"], "cartesian_positions_angstrom": [[-3.134, 8.826, -16.209], [-0.572, 1.343, -16.176], [-1.781, 5.184, -16.101], [2.54, 4.504, -15.473], [-3.892, 6.468, -15.462], [-2.539, 2.862, -15.36], [-1.784, 9.332, -14.1], [0.738, 1.668, -14.004], [-0.417, 5.779, -13.997], [2.156, 6.488, -13.85], [-4.197, 8.471, -13.756], [-2.777, 4.737, -13.443], [-4.946, 6.056, -13.159], [1.35, 3.928, -13.045], [-2.946, 6.92, -12.614], [-2.548, 2.638, -12.441], [3.327, 5.026, -12.392], [-0.926, 7.642, -12.033], [-5.26, 7.97, -11.804], [1.047, 6.056, -11.745], [-0.539, 3.908, -11.715], [-4.404, 4.37, -11.565], [-2.989, 9.027, -11.473], [-3.689, 10.867, -9.967], [-0.186, 5.598, -9.935], [2.187, 6.861, -9.924], [-2.072, 7.131, -9.9], [-5.83, 6.918, -9.71], [-3.876, 5.583, -9.6], [-1.924, 2.709, -7.932], [-0.032, 4.215, -7.916], [-1.975, 8.335, -7.825], [1.936, 2.839, -7.847], [-3.914, 9.724, -7.843], [-3.884, 4.091, -7.776], [-3.913, 5.541, -5.867], [-7.839, 5.558, -5.883], [-0.003, 5.539, -5.904], [-1.956, 6.925, -5.88], [-5.88, 6.95, -5.898], [1.966, 6.932, -5.907], [-1.96, 8.317, -3.921], [-5.881, 8.317, -3.921], [-1.96, 2.772, -3.921], [-3.921, 4.158, -3.921], [-3.921, 9.703, -3.921], [0.0, 4.158, -3.921], [-3.921, 5.545, -1.96], [0.0, 0.0, -1.96], [0.0, 5.545, -1.96], [-1.96, 6.931, -1.96], [-5.881, 6.931, -1.96], [1.96, 6.931, -1.96], [-1.96, 8.317, 0.0], [-5.881, 8.317, 0.0], [-1.96, 2.772, 0.0], [-3.921, 4.158, 0.0], [-3.921, 9.703, 0.0], [0.0, 4.158, 0.0], [-3.921, 5.545, 1.96], [-7.841, 5.545, 1.96], [0.0, 5.545, 1.96], [-1.96, 6.931, 1.96], [-5.881, 6.931, 1.96], [1.96, 6.931, 1.96], [-1.96, 8.317, 3.921], [1.96, 2.772, 3.921], [-1.96, 2.772, 3.921], [-3.921, 4.158, 3.921], [-3.921, 9.703, 3.921], [0.0, 4.158, 3.921], [-3.937, 5.567, 5.867], [-7.846, 5.526, 5.887], [0.008, 5.534, 5.912], [-1.953, 6.926, 5.889], [-5.902, 6.941, 5.911], [1.965, 6.923, 5.859], [-1.963, 2.841, 7.749], [-3.93, 9.628, 7.816], [-3.936, 4.178, 7.811], [-1.946, 8.294, 7.868], [0.01, 4.175, 7.92], [-5.916, 8.282, 7.932], [-2.01, 1.433, 9.623], [3.822, 5.532, 9.713], [-3.9, 5.544, 9.774], [-1.931, 6.931, 9.843], [-5.903, 6.861, 9.898], [0.013, 5.549, 9.922], [0.327, 1.293, 11.732], [-4.54, 9.921, 11.738], [-1.897, 2.39, 11.812], [-4.019, 4.372, 11.855], [-1.699, 8.172, 11.919], [0.163, 5.187, 12.377], [-5.465, 7.296, 12.391], [-3.594, 8.295, 13.084], [-2.088, 4.224, 13.095], [2.445, 6.115, 13.141], [0.288, 7.523, 13.206], [1.852, 3.726, 13.476], [-4.268, 5.831, 13.656], [-6.76, 5.061, 13.891], [-0.35, 2.665, 14.1], [-1.875, 6.582, 14.165], [-3.565, 3.852, 15.254], [-4.795, 7.756, 15.389], [1.563, 5.718, 15.42], [-5.552, 5.363, 16.105], [-0.433, 7.133, 16.163], [0.903, 3.353, 16.184], [-1.179, 4.758, 16.98], [-2.423, 8.555, 16.99], [0.144, 1.012, 16.99], [-4.09, 5.826, 18.116], [2.376, 3.941, 18.148], [-2.84, 2.102, 18.13], [-1.474, 6.773, 18.734], [-6.664, 4.905, 18.741], [-0.214, 3.003, 18.694], [-2.343, 4.358, 19.432], [-3.655, 8.066, 19.404], [2.831, 6.175, 19.398], [0.264, 5.257, 19.963], [-0.947, 9.029, 19.992], [-6.23, 7.143, 19.952], [-2.648, 6.359, 21.157], [-4.015, 10.023, 21.116], [-1.428, 2.559, 21.141]]}, "structure_relaxed_in_r2scan": {"lattice_angstrom": [[3.921, 5.545, 0.0], [-7.841, 5.545, 0.0], [-1.608, -1.15, 38.149]], "species": ["Ni", "Ni", "Ni", "Sn", "Sn", "Sn", "Sn", "Sn", "Sn", "Ni", "Ni", "Ni", "Ni", "Ni", "Si", "Si", "Ge", "Ni", "Si", "Ni", "Ge", "Ge", "Ni", "Si", "Si", "Ge", "Ge", "Ge", "Si", "Si", "Ge", "Si", "Si", "Ge", "Ge", "Si", "Si", "Si", "Ge", "Ge", "Ge", "Si", "Si", "Si", "Ge", "Ge", "Ge", "Si", "Si", "Si", "Ge", "Ge", "Ge", "Si", "Si", "Si", "Ge", "Ge", "Ge", "Si", "Si", "Si", "Ge", "Ge", "Ge", "Si", "Si", "Si", "Ge", "Ge", "Ge", "Si", "Si", "Si", "Ge", "Ge", "Ge", "Si", "Ge", "Ge", "Si", "Ge", "Si", "Ge", "Si", "Si", "Ge", "Ge", "Si", "Ni", "Ge", "Si", "Ge", "Si", "Ge", "Si", "Ni", "Ni", "Ni", "Ni", "Ni", "Ni", "Sn", "Sn", "Sn", "Sn", "Sn", "Sn", "Ni", "Ni", "Ni", "Sn", "Sn", "Sn", "Sn", "Sn", "Sn", "Ni", "Ni", "Ni", "Ni", "Ni", "Ni", "Sn", "Sn", "Sn", "Sn", "Sn", "Sn"], "cartesian_positions_angstrom": [[-3.145, 8.828, -16.244], [-0.581, 1.371, -16.168], [-1.794, 5.186, -16.109], [2.542, 4.525, -15.492], [-3.916, 6.483, -15.486], [-2.566, 2.87, -15.351], [-1.81, 9.376, -14.094], [0.756, 1.667, -13.99], [-0.397, 5.82, -14.018], [2.138, 6.504, -13.841], [-4.185, 8.506, -13.764], [-2.721, 4.779, -13.459], [-4.928, 6.073, -13.152], [1.364, 3.942, -13.03], [-2.929, 6.945, -12.636], [-2.579, 2.661, -12.437], [3.352, 5.036, -12.414], [-0.933, 7.631, -11.99], [-5.237, 7.98, -11.806], [1.1, 6.066, -11.703], [-0.553, 3.972, -11.744], [-4.414, 4.361, -11.582], [-3.019, 9.023, -11.461], [-3.668, 10.857, -9.953], [-0.184, 5.602, -9.893], [2.152, 6.756, -9.815], [-2.072, 7.116, -9.87], [-5.817, 6.92, -9.722], [-3.872, 5.56, -9.606], [-1.939, 2.704, -7.89], [-0.031, 4.184, -7.902], [-1.98, 8.328, -7.81], [1.944, 2.821, -7.836], [-3.916, 9.719, -7.825], [-3.896, 4.09, -7.771], [-3.914, 5.535, -5.863], [-7.837, 5.558, -5.875], [-0.007, 5.531, -5.899], [-1.958, 6.92, -5.876], [-5.877, 6.946, -5.888], [1.962, 6.916, -5.885], [-1.96, 8.317, -3.921], [-5.881, 8.317, -3.921], [-1.96, 2.772, -3.921], [-3.921, 4.158, -3.921], [-3.921, 9.703, -3.921], [0.0, 4.158, -3.921], [-3.921, 5.545, -1.96], [0.0, 0.0, -1.96], [0.0, 5.545, -1.96], [-1.96, 6.931, -1.96], [-5.881, 6.931, -1.96], [1.96, 6.931, -1.96], [-1.96, 8.317, 0.0], [-5.881, 8.317, 0.0], [-1.96, 2.772, 0.0], [-3.921, 4.158, 0.0], [-3.921, 9.703, 0.0], [0.0, 4.158, 0.0], [-3.921, 5.545, 1.96], [-7.841, 5.545, 1.96], [0.0, 5.545, 1.96], [-1.96, 6.931, 1.96], [-5.881, 6.931, 1.96], [1.96, 6.931, 1.96], [-1.96, 8.317, 3.921], [1.96, 2.772, 3.921], [-1.96, 2.772, 3.921], [-3.921, 4.158, 3.921], [-3.921, 9.703, 3.921], [0.0, 4.158, 3.921], [-3.936, 5.566, 5.866], [-7.848, 5.528, 5.88], [0.006, 5.535, 5.912], [-1.954, 6.929, 5.887], [-5.9, 6.938, 5.907], [1.963, 6.924, 5.849], [-1.97, 2.84, 7.727], [-3.934, 9.633, 7.807], [-3.938, 4.181, 7.805], [-1.948, 8.303, 7.853], [0.005, 4.169, 7.913], [-5.918, 8.284, 7.914], [-2.026, 1.424, 9.588], [3.811, 5.527, 9.702], [-3.897, 5.533, 9.772], [-1.943, 6.938, 9.822], [-5.894, 6.872, 9.894], [-0.003, 5.544, 9.912], [0.334, 1.22, 11.708], [-4.548, 9.895, 11.737], [-1.901, 2.367, 11.77], [-4.043, 4.368, 11.848], [-1.685, 8.154, 11.892], [0.15, 5.208, 12.377], [-5.498, 7.34, 12.394], [-3.578, 8.269, 13.064], [-2.066, 4.216, 13.037], [2.433, 6.115, 13.126], [0.296, 7.552, 13.189], [1.854, 3.747, 13.525], [-4.302, 5.844, 13.643], [-6.77, 5.043, 13.902], [-0.344, 2.66, 14.087], [-1.864, 6.563, 14.141], [-3.526, 3.869, 15.255], [-4.762, 7.744, 15.406], [1.608, 5.712, 15.444], [-5.541, 5.359, 16.103], [-0.41, 7.126, 16.142], [0.923, 3.361, 16.188], [-1.196, 4.757, 16.964], [-2.424, 8.55, 16.98], [0.123, 1.019, 16.988], [-4.092, 5.827, 18.132], [2.397, 3.96, 18.172], [-2.837, 2.108, 18.145], [-1.471, 6.759, 18.69], [-6.668, 4.907, 18.684], [-0.214, 3.018, 18.653], [-2.348, 4.367, 19.46], [-3.632, 8.074, 19.431], [2.849, 6.193, 19.447], [0.277, 5.27, 19.958], [-0.957, 9.025, 19.975], [-6.256, 7.137, 19.936], [-2.621, 6.367, 21.17], [-3.99, 10.032, 21.124], [-1.409, 2.578, 21.148]]}}, {"contact_face": "(100)", "contact_strains_percent": [5.9, -2.8], "area_angstrom2": 87.0, "formula": "Ge52Ni35Si52Sn32", "electron_barrier_eV": 0.78, "hole_barrier_eV": 0.25, "interface_energy_J_per_m2": 0.69, "k_mesh": [4, 2, 1], "largest_force_eV_per_angstrom": 0.074, "relaxation_settled": true, "thickest_mixed_layer_angstrom": 1.1, "contact_atoms": 67, "contact_atoms_over_3.6_angstrom_from_the_semiconductors": 34, "structure_from_the_learned_potential": {"lattice_angstrom": [[3.921, 5.545, 0.0], [-11.762, 5.545, 0.0], [1.979, -1.847, 38.212]], "species": ["Sn", "Sn", "Sn", "Sn", "Sn", "Sn", "Sn", "Sn", "Ni", "Ni", "Ni", "Ni", "Ni", "Ni", "Ni", "Ni", "Si", "Si", "Ge", "Ni", "Ni", "Si", "Ge", "Si", "Ge", "Ge", "Ge", "Ge", "Si", "Si", "Si", "Si", "Ge", "Ge", "Si", "Si", "Ge", "Ge", "Si", "Si", "Ge", "Ge", "Si", "Si", "Si", "Si", "Ge", "Ge", "Ge", "Ge", "Si", "Si", "Si", "Si", "Ge", "Ge", "Ge", "Ge", "Si", "Si", "Si", "Si", "Ge", "Ge", "Ge", "Ge", "Si", "Si", "Si", "Si", "Ge", "Ge", "Ge", "Ge", "Si", "Si", "Si", "Si", "Ge", "Ge", "Ge", "Ge", "Si", "Si", "Si", "Si", "Ge", "Ge", "Ge", "Ge", "Si", "Si", "Si", "Si", "Ge", "Ge", "Ge", "Ge", "Si", "Ge", "Ge", "Ge", "Si", "Ge", "Si", "Si", "Si", "Si", "Ge", "Ge", "Ge", "Ge", "Si", "Si", "Ge", "Si", "Ge", "Si", "Ni", "Si", "Si", "Ge", "Ge", "Ni", "Ni", "Ni", "Ni", "Ni", "Ni", "Ni", "Ni", "Sn", "Sn", "Sn", "Sn", "Sn", "Sn", "Sn", "Sn", "Ni", "Ni", "Ni", "Ni", "Sn", "Sn", "Sn", "Sn", "Sn", "Sn", "Sn", "Sn", "Ni", "Ni", "Ni", "Ni", "Ni", "Ni", "Ni", "Ni", "Sn", "Sn", "Sn", "Sn", "Sn", "Sn", "Sn", "Sn", "Ni", "Ni", "Ni", "Ni"], "cartesian_positions_angstrom": [[-4.184, 6.004, -15.574], [-3.165, 1.987, -15.394], [-9.055, 4.676, -15.435], [1.724, 3.244, -15.226], [-6.845, 7.568, -14.36], [-5.854, 3.458, -14.329], [-0.975, 4.85, -14.113], [0.027, 0.334, -13.944], [-4.303, 7.97, -14.0], [1.407, 5.687, -13.685], [-9.255, 6.697, -13.644], [-3.354, 4.156, -13.633], [0.266, 2.737, -13.077], [-5.98, 9.683, -13.026], [-5.465, 5.734, -13.024], [-0.307, 7.402, -12.937], [-3.171, 6.283, -12.87], [-1.957, 2.186, -12.468], [-7.777, 5.013, -12.229], [-2.615, 8.195, -11.9], [-7.187, 7.449, -11.863], [-9.579, 7.91, -11.79], [0.924, 4.517, -11.768], [-4.947, 7.96, -11.826], [-7.851, 9.735, -11.606], [-4.499, 3.907, -11.593], [-2.041, 6.873, -10.031], [-1.941, 1.567, -9.958], [0.074, 5.645, -9.833], [-7.843, 5.575, -9.855], [-3.958, 5.38, -9.754], [3.855, 5.613, -9.704], [-5.843, 6.913, -9.738], [-9.824, 6.884, -9.666], [-1.977, 8.201, -7.93], [-1.927, 2.822, -7.904], [0.018, 4.232, -7.867], [-7.788, 4.135, -7.893], [-5.861, 8.355, -7.842], [1.946, 2.801, -7.801], [-7.852, 9.706, -7.807], [-3.954, 4.072, -7.785], [-7.827, 5.527, -5.914], [-3.938, 5.525, -5.879], [-0.001, 0.009, -5.863], [0.011, 5.571, -5.88], [-5.879, 6.938, -5.887], [-1.976, 6.914, -5.894], [-9.794, 6.924, -5.87], [-1.941, 1.417, -5.919], [-5.881, 8.317, -3.921], [-5.881, 2.772, -3.921], [1.96, 2.772, -3.921], [-1.96, 2.772, -3.921], [-7.841, 4.158, -3.921], [-3.921, 4.158, -3.921], [-7.841, 9.703, -3.921], [0.0, 4.158, -3.921], [-7.841, 5.545, -1.96], [-3.921, 5.545, -1.96], [0.0, 0.0, -1.96], [0.0, 5.545, -1.96], [-5.881, 6.931, -1.96], [-1.96, 6.931, -1.96], [-9.802, 6.931, -1.96], [-1.96, 1.386, -1.96], [-5.881, 8.317, 0.0], [-5.881, 2.772, 0.0], [1.96, 2.772, 0.0], [-1.96, 2.772, 0.0], [-7.841, 4.158, 0.0], [-3.921, 4.158, 0.0], [-7.841, 9.703, 0.0], [0.0, 4.158, 0.0], [-7.841, 5.545, 1.96], [-3.921, 5.545, 1.96], [0.0, 0.0, 1.96], [0.0, 5.545, 1.96], [-5.881, 6.931, 1.96], [-1.96, 6.931, 1.96], [-9.802, 6.931, 1.96], [-1.96, 1.386, 1.96], [-5.881, 8.317, 3.921], [-5.881, 2.772, 3.921], [1.96, 2.772, 3.921], [-1.96, 2.772, 3.921], [-7.841, 4.158, 3.921], [-3.921, 4.158, 3.921], [-7.841, 9.703, 3.921], [0.0, 4.158, 3.921], [-7.863, 5.537, 5.9], [-3.904, 5.548, 5.899], [-0.01, -0.004, 5.877], [-0.001, 5.538, 5.882], [-5.881, 6.906, 5.876], [-1.946, 6.941, 5.87], [-9.814, 6.931, 5.876], [-1.971, 1.399, 5.921], [-5.866, 2.849, 7.778], [-7.828, 9.648, 7.801], [-0.028, 4.147, 7.841], [-7.872, 4.128, 7.861], [-9.812, 8.307, 7.842], [-3.905, 4.24, 7.919], [-5.877, 8.244, 7.864], [-2.006, 2.779, 7.922], [-7.842, 11.107, 9.672], [-0.089, 5.619, 9.738], [-1.979, 7.123, 9.764], [-9.764, 6.876, 9.766], [-5.874, 6.815, 9.812], [-1.967, 1.342, 9.877], [-7.839, 5.431, 9.885], [-3.821, 5.485, 10.062], [-0.814, 4.21, 11.531], [-5.334, 3.127, 11.614], [-8.095, 10.002, 11.742], [-9.744, 8.244, 11.74], [-3.279, 4.102, 11.804], [-6.63, 7.939, 11.782], [-1.947, 1.857, 12.297], [-7.826, 4.745, 12.297], [-2.861, 6.225, 12.697], [-5.48, 5.175, 12.869], [-0.275, 7.068, 12.899], [0.176, 2.718, 12.978], [-6.115, 9.665, 13.048], [-2.463, 8.399, 13.597], [-0.499, 0.304, 13.603], [-7.268, 6.903, 13.602], [-1.46, 4.606, 13.74], [1.066, 5.024, 13.986], [-9.779, 6.554, 13.955], [-4.878, 7.66, 14.131], [-3.885, 3.624, 14.3], [-7.577, 9.282, 15.19], [-6.578, 5.024, 15.322], [-0.694, 2.335, 15.368], [-1.599, 6.521, 15.417], [-2.412, 4.084, 16.215], [-3.446, 8.205, 16.134], [-8.323, 6.885, 16.043], [2.443, 5.44, 16.127], [-3.203, 1.637, 17.056], [-4.248, 5.814, 17.021], [-9.173, 4.444, 16.971], [1.665, 3.035, 17.008], [-5.903, 3.127, 18.132], [-6.892, 7.31, 18.101], [0.003, 0.316, 18.156], [-0.959, 4.489, 18.203], [-3.439, 3.797, 18.649], [-4.447, 7.985, 18.643], [-9.321, 6.57, 18.634], [1.495, 5.157, 18.678], [-0.381, 6.889, 19.452], [-5.327, 5.532, 19.441], [-6.302, 9.667, 19.492], [0.612, 2.709, 19.485], [-1.839, 2.009, 19.974], [-2.87, 6.218, 19.926], [-7.778, 4.82, 19.93], [-8.715, 8.922, 20.039], [-4.555, 3.508, 21.029], [-5.521, 7.664, 21.111], [-10.351, 6.235, 21.172], [0.432, 4.886, 21.115], [-1.38, 6.66, 21.884], [-6.332, 5.232, 21.946], [-7.284, 9.325, 22.114], [-0.376, 2.48, 21.999]]}, "structure_relaxed_in_r2scan": {"lattice_angstrom": [[3.921, 5.545, 0.0], [-11.762, 5.545, 0.0], [2.018, -1.805, 38.235]], "species": ["Sn", "Sn", "Sn", "Sn", "Sn", "Sn", "Sn", "Sn", "Ni", "Ni", "Ni", "Ni", "Ni", "Ni", "Ni", "Ni", "Si", "Si", "Ge", "Ni", "Ni", "Si", "Ge", "Si", "Ge", "Ge", "Ge", "Ge", "Si", "Si", "Si", "Si", "Ge", "Ge", "Si", "Si", "Ge", "Ge", "Si", "Si", "Ge", "Ge", "Si", "Si", "Si", "Si", "Ge", "Ge", "Ge", "Ge", "Si", "Si", "Si", "Si", "Ge", "Ge", "Ge", "Ge", "Si", "Si", "Si", "Si", "Ge", "Ge", "Ge", "Ge", "Si", "Si", "Si", "Si", "Ge", "Ge", "Ge", "Ge", "Si", "Si", "Si", "Si", "Ge", "Ge", "Ge", "Ge", "Si", "Si", "Si", "Si", "Ge", "Ge", "Ge", "Ge", "Si", "Si", "Si", "Si", "Ge", "Ge", "Ge", "Ge", "Si", "Ge", "Ge", "Ge", "Si", "Ge", "Si", "Si", "Si", "Si", "Ge", "Ge", "Ge", "Ge", "Si", "Si", "Ge", "Si", "Ge", "Si", "Ni", "Si", "Si", "Ge", "Ge", "Ni", "Ni", "Ni", "Ni", "Ni", "Ni", "Ni", "Ni", "Sn", "Sn", "Sn", "Sn", "Sn", "Sn", "Sn", "Sn", "Ni", "Ni", "Ni", "Ni", "Sn", "Sn", "Sn", "Sn", "Sn", "Sn", "Sn", "Sn", "Ni", "Ni", "Ni", "Ni", "Ni", "Ni", "Ni", "Ni", "Sn", "Sn", "Sn", "Sn", "Sn", "Sn", "Sn", "Sn", "Ni", "Ni", "Ni", "Ni"], "cartesian_positions_angstrom": [[-4.209, 6.004, -15.568], [-3.218, 1.969, -15.399], [-9.099, 4.679, -15.433], [1.68, 3.2, -15.25], [-6.838, 7.538, -14.392], [-5.882, 3.539, -14.324], [-0.938, 4.787, -14.149], [0.006, 0.314, -13.944], [-4.277, 7.986, -13.979], [1.395, 5.746, -13.676], [-9.26, 6.689, -13.649], [-3.326, 4.159, -13.63], [0.27, 2.704, -13.055], [-5.979, 9.666, -13.012], [-5.396, 5.796, -13.027], [-0.401, 7.451, -12.961], [-3.041, 6.336, -12.935], [-1.976, 2.203, -12.483], [-7.803, 5.046, -12.176], [-2.649, 8.245, -11.858], [-7.162, 7.436, -11.908], [-9.57, 7.9, -11.775], [0.94, 4.512, -11.775], [-4.935, 7.981, -11.789], [-7.858, 9.72, -11.598], [-4.5, 3.971, -11.61], [-2.049, 6.872, -9.999], [-1.939, 1.587, -9.97], [0.088, 5.649, -9.826], [-7.82, 5.576, -9.794], [-3.955, 5.37, -9.704], [3.869, 5.618, -9.706], [-5.822, 6.92, -9.725], [-9.801, 6.883, -9.654], [-1.977, 8.19, -7.901], [-1.92, 2.823, -7.894], [0.018, 4.237, -7.861], [-7.786, 4.123, -7.868], [-5.869, 8.364, -7.823], [1.943, 2.806, -7.792], [-7.86, 9.716, -7.802], [-3.953, 4.058, -7.756], [-7.826, 5.533, -5.905], [-3.942, 5.524, -5.865], [0.001, 0.009, -5.858], [0.015, 5.564, -5.876], [-5.88, 6.942, -5.885], [-1.974, 6.898, -5.884], [-9.794, 6.926, -5.871], [-1.939, 1.414, -5.916], [-5.881, 8.317, -3.921], [-5.881, 2.772, -3.921], [1.96, 2.772, -3.921], [-1.96, 2.772, -3.921], [-7.841, 4.158, -3.921], [-3.921, 4.158, -3.921], [-7.841, 9.703, -3.921], [0.0, 4.158, -3.921], [-7.841, 5.545, -1.96], [-3.921, 5.545, -1.96], [0.0, 0.0, -1.96], [0.0, 5.545, -1.96], [-5.881, 6.931, -1.96], [-1.96, 6.931, -1.96], [-9.802, 6.931, -1.96], [-1.96, 1.386, -1.96], [-5.881, 8.317, 0.0], [-5.881, 2.772, 0.0], [1.96, 2.772, 0.0], [-1.96, 2.772, 0.0], [-7.841, 4.158, 0.0], [-3.921, 4.158, 0.0], [-7.841, 9.703, 0.0], [0.0, 4.158, 0.0], [-7.841, 5.545, 1.96], [-3.921, 5.545, 1.96], [0.0, 0.0, 1.96], [0.0, 5.545, 1.96], [-5.881, 6.931, 1.96], [-1.96, 6.931, 1.96], [-9.802, 6.931, 1.96], [-1.96, 1.386, 1.96], [-5.881, 8.317, 3.921], [-5.881, 2.772, 3.921], [1.96, 2.772, 3.921], [-1.96, 2.772, 3.921], [-7.841, 4.158, 3.921], [-3.921, 4.158, 3.921], [-7.841, 9.703, 3.921], [0.0, 4.158, 3.921], [-7.864, 5.537, 5.9], [-3.908, 5.562, 5.888], [-0.008, -0.009, 5.874], [-0.008, 5.532, 5.876], [-5.886, 6.912, 5.872], [-1.947, 6.944, 5.864], [-9.816, 6.928, 5.868], [-1.974, 1.387, 5.912], [-5.866, 2.861, 7.763], [-7.832, 9.646, 7.789], [-0.036, 4.135, 7.826], [-7.877, 4.134, 7.866], [-9.815, 8.306, 7.822], [-3.899, 4.246, 7.895], [-5.878, 8.249, 7.851], [-2.009, 2.772, 7.894], [-7.86, 11.101, 9.657], [-0.095, 5.595, 9.725], [-1.976, 7.116, 9.741], [-9.792, 6.884, 9.747], [-5.874, 6.825, 9.804], [-1.99, 1.333, 9.844], [-7.848, 5.453, 9.885], [-3.812, 5.494, 10.018], [-0.854, 4.175, 11.503], [-5.337, 3.063, 11.631], [-8.107, 9.975, 11.708], [-9.871, 8.331, 11.648], [-3.282, 4.079, 11.757], [-6.637, 7.93, 11.785], [-1.903, 1.8, 12.273], [-7.822, 4.77, 12.307], [-2.963, 6.174, 12.787], [-5.414, 5.1, 12.872], [-0.228, 7.041, 12.864], [0.152, 2.707, 12.983], [-6.136, 9.687, 13.029], [-2.473, 8.386, 13.606], [-0.501, 0.272, 13.594], [-7.221, 6.831, 13.608], [-1.481, 4.615, 13.732], [1.058, 4.997, 14.017], [-9.746, 6.589, 13.893], [-4.9, 7.734, 14.154], [-3.857, 3.553, 14.297], [-7.546, 9.29, 15.205], [-6.536, 5.023, 15.337], [-0.663, 2.291, 15.368], [-1.576, 6.522, 15.417], [-2.383, 4.07, 16.213], [-3.434, 8.208, 16.157], [-8.318, 6.888, 16.034], [2.458, 5.437, 16.139], [-3.205, 1.629, 17.053], [-4.252, 5.806, 17.021], [-9.173, 4.454, 16.975], [1.659, 3.031, 17.002], [-5.885, 3.135, 18.157], [-6.887, 7.327, 18.095], [0.016, 0.329, 18.163], [-0.953, 4.51, 18.218], [-3.42, 3.804, 18.63], [-4.442, 7.993, 18.622], [-9.308, 6.581, 18.631], [1.506, 5.141, 18.662], [-0.38, 6.884, 19.475], [-5.316, 5.559, 19.466], [-6.296, 9.678, 19.511], [0.623, 2.715, 19.527], [-1.84, 2.022, 19.971], [-2.858, 6.215, 19.932], [-7.77, 4.831, 19.937], [-8.699, 8.92, 20.06], [-4.517, 3.534, 21.04], [-5.494, 7.688, 21.132], [-10.341, 6.236, 21.186], [0.459, 4.905, 21.125], [-1.371, 6.702, 21.898], [-6.316, 5.25, 21.939], [-7.278, 9.336, 22.14], [-0.371, 2.494, 21.998]]}}], "notes_on_the_results": {"notes": ["at hole barriers under 0.13 eV the Fermi level is inside r²SCAN's own valence band, whose holes may hold the barrier up", "the search could add or remove atoms at the chemical potentials given, as if from a reservoir, and the interface energy includes what that gained; had the two crystals been their only source, with pure elements left over, the same cells would give 0.84 J/m², or less if those elements reacted in turn"]}, "run_times": ["structure search with the learned potential PET-MAD, 3 runs (92 to 171 atoms): 587 to 1,263 s each on 16 vCPUs (AMD EPYC).", "r²SCAN relaxation in our DFT code, 3 runs (92 to 171 atoms): 123 to 233 s each on 16 vCPUs (AMD EPYC).", "r²SCAN single point in our DFT code (92 atoms): 305 s on 16 vCPUs (AMD EPYC).", "r²SCAN single point in our DFT code, 2 runs (129 to 171 atoms): 214 to 318 s each on 16 vCPUs (AMD EPYC)."]}